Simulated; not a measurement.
{"material": "amorphous Fe₆₈Zr₂₀P₁₂", "nominal_atomic_percent": {"Fe": 68.0, "P": 12.0, "Zr": 20.0}, "how_its_cells_were_made": "The learned potential PET-OMat-S 1.0 cooled 4 melts of about 100 atoms (starting temperature 1800 to 1900 K) at 20 to 21 K/ps, with its pressure corrected to DFT's, to 45% of their starting temperature, and then to 300 K in a few ps. VASP, in r²SCAN at one k-point, with collinear spin from a ferromagnetic start, then relaxed each glass's atoms and volume at 0 K. So fast a quench leaves more disorder than a real glass has, and the composition may really crystallise or unmix.", "cell": "Number 4 of 4. One cell's values scatter about the glass's.", "atoms_in_the_cell": {"Fe": 68, "P": 12, "Zr": 20}, "structure": {"method": "A learned potential's quench, relaxed in r²SCAN by VASP.", "cubic_cell_side_angstrom": 11.188, "positions_angstrom": {"Fe": [[10.35, 0.27, 0.0], [4.43, 1.52, 10.06], [8.32, 9.41, 3.28], [1.47, 6.21, 7.79], [7.27, 10.26, 5.74], [1.22, 3.71, 8.72], [2.11, 9.15, 2.13], [5.82, 8.46, 5.05], [6.09, 0.47, 0.17], [6.47, 8.5, 7.79], [3.8, 8.52, 0.39], [9.58, 0.56, 8.8], [5.51, 5.1, 2.11], [1.57, 9.01, 8.35], [8.29, 4.18, 10.72], [3.75, 5.86, 0.28], [7.75, 5.21, 3.81], [5.85, 4.83, 10.64], [2.59, 10.52, 6.72], [5.04, 0.11, 4.73], [2.69, 7.44, 9.78], [3.22, 4.85, 2.41], [11.04, 4.46, 0.16], [8.6, 5.04, 6.25], [3.24, 11.17, 2.91], [3.66, 5.15, 9.11], [6.17, 5.46, 8.24], [6.39, 1.64, 6.11], [7.65, 5.61, 1.33], [8.85, 0.76, 6.41], [0.33, 7.49, 10.06], [9.6, 6.48, 0.23], [1.65, 9.45, 10.92], [5.09, 2.95, 0.93], [7.25, 2.22, 1.94], [5.74, 7.11, 0.81], [1.33, 0.25, 1.59], [10.69, 8.09, 7.53], [6.35, 6.29, 5.96], [0.1, 10.86, 7.15], [9.9, 10.1, 5.22], [10.62, 2.24, 7.54], [9.24, 7.15, 2.66], [3.61, 11.11, 0.52], [3.82, 7.24, 2.47], [9.37, 2.9, 1.28], [10.36, 2.66, 9.94], [4.64, 6.19, 4.37], [6.1, 9.27, 10.69], [8.05, 10.83, 1.31], [11.02, 1.33, 5.34], [8.23, 6.91, 7.79], [7.43, 6.82, 10.15], [8.37, 9.97, 10.25], [6.65, 7.2, 3.15], [8.84, 9.62, 7.65], [4.2, 1.1, 7.26], [11.1, 8.37, 3.75], [5.09, 7.23, 9.64], [0.94, 10.53, 4.09], [5.46, 3.04, 8.23], [8.35, 1.46, 10.78], [10.73, 9.75, 9.46], [7.33, 0.56, 3.81], [10.35, 5.66, 4.18], [1.74, 1.67, 7.27], [3.31, 2.35, 2.49], [7.83, 8.29, 1.03]], "P": [[1.03, 8.91, 5.94], [0.3, 2.1, 0.73], [6.56, 3.98, 6.26], [2.77, 3.93, 4.35], [3.21, 2.71, 8.66], [1.5, 5.51, 10.14], [9.81, 4.99, 2.13], [6.5, 2.56, 10.21], [10.55, 6.21, 6.35], [5.26, 1.01, 2.4], [9.37, 7.93, 9.56], [4.99, 10.01, 6.69]], "Zr": [[3.29, 9.08, 4.55], [5.61, 9.57, 2.29], [1.35, 0.77, 9.62], [3.98, 9.98, 9.2], [10.03, 0.68, 2.86], [1.76, 6.41, 4.65], [3.81, 4.32, 6.62], [8.19, 2.98, 8.11], [0.64, 3.49, 2.91], [3.88, 7.46, 7.14], [2.51, 3.33, 0.1], [1.13, 6.58, 1.48], [2.5, 1.41, 4.91], [8.58, 7.71, 5.3], [8.85, 2.96, 4.63], [5.45, 3.21, 3.96], [10.45, 9.14, 1.18], [10.18, 5.34, 8.8], [6.75, 0.21, 8.49], [0.55, 3.97, 6.04]]}}, "density": {"method": "The volume that VASP's r²SCAN gave after the learned potential's quench.", "known_error": "Against 31 measured amorphous metals it was 3% high on average, and its root-mean-square error in a change was 9%.", "g_per_cm3": 7.11}}